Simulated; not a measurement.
{"title": "H* → H(g), at a surface C atom on H-covered diamond(110)", "sort": "desorption of a radical", "process": "epitaxy on diamond from the vapour, or its doping, pretreatment or contamination", "equation": "H* → H(g)", "surface": "H-covered diamond(110): unreconstructed. Each dangling bond bears H. The site is two bonded surface atoms (C and C), which each bear H. The step takes place at the first of those two atoms. In the equation, * marks a group on the surface.", "series": [{"series": "desorption of a radical, as the face changes (reaction: H* → H(g); crystal: diamond; cover of the other sites: H; other atom's group: H; at a surface C atom)", "what_changes": "the face", "here": "(110)"}, {"series": "desorption of a radical, as the reaction changes (crystal: diamond; face: (110); cover of the other sites: H; other atom's group: H; at a surface C atom)", "what_changes": "the reaction", "here": "H* → H(g)"}], "method": {"slab": "The slab has 4 atomic layers, and was built at the bulk's r²SCAN+rVV10 lattice constants. Its lowest layer is held, as is the underside's ending of H. The top's reconstruction and cover were chosen, and weren't tested against others. For this record DFT relaxed all but the 48 held atoms of the slab's 144 (C₉₆H₄₈), in a periodic cell of 10.06 by 10.67 Å at 90° (1.07 nm²) that is 17.5 Å high.", "dft": "Plane-wave PAW DFT in our DFT code, with a cutoff of 510 eV (around which the plane waves fade out), a 2×2 mesh of k-points shifted from Γ by 0.5 and 0.5 of a step, Gaussian smearing of 0.02 eV and a dipole correction. Each gas is one molecule in a box, at the same cutoff. Structures were converged on r²SCAN+rVV10's own forces, to 0.03 eV/Å unless a doubt says otherwise, by our optimiser, in which a learned potential only chooses the next point. Each energy is then a single point with a search for lower electronic states, magnetic ones included. The values in HSE06-D3(BJ), rev-vdW-DF2, RPBE and ωB97M-V are such single points on r²SCAN+rVV10's structures, and not those methods' own minima or saddles. RPBE has no dispersion term, so can put a state that dispersion binds, as it does a large adsorbed molecule, far too high.", "search": "Where a state's sites or forms were searched, that was done with the potential PET-MAD (PET-MAD-S 1.6, learned from r²SCAN without spin), with D3(BJ) added. DFT relaxed the lowest few, and its lowest is given, passing over any that were seen to have split or swapped atoms. A lower form may exist."}, "known_errors": ["Too few measurements were found to check this sort of step. Against the measured barrier to methyl's desorption from GaAs(001), whose face and coverage needn't be ours, r²SCAN+rVV10 was 0.37 eV too low (19% of its size). On the same structures the error was 0.26 eV (13%) in HSE06-D3(BJ), 0.36 eV (18%) in rev-vdW-DF2, 0.74 eV (38%) in RPBE.", "On our structures, mostly of non-metals, VASP's single points repeated 133 of r²SCAN+rVV10's barriers to 0.008 eV on average (1% of their mean size), and 159 reaction energies to 0.012 eV (1%). A finer k-mesh moved such values by under 0.01 eV on average (under 1%), and by 0.17 eV at most.", "Energies are electronic ones, extrapolated to no smearing, with no zero-point, thermal or entropy terms and no spin–orbit coupling. They hold for this slab and coverage, and the slab's size wasn't varied for this case."], "values": [{"quantity": "desorption energy", "definition": "The energy that it takes to break the C–H bond and carry the radical to the gas, with the surface relaxed before and after. No path between the two was calculated.", "eV": {"r²SCAN+rVV10": 4.19, "HSE06-D3(BJ)": 4.27, "rev-vdW-DF2": 4.34, "RPBE": 4.01, "ωB97M-V": 4.49}, "agreement": "The slab's 4 methods with dispersion agree on the sign, and span 0.30 eV, or 7% of r²SCAN+rVV10's value. RPBE, without dispersion, has the same sign as r²SCAN+rVV10."}], "states": {"about": "All of these are r²SCAN+rVV10's, unless a key names another method. An atom's number is its place in the cell, and a bonded neighbour is any atom within about 1.3 times the sum of the covalent radii, which at a saddle can be a mere contact. Atoms' moments are Hirshfeld's. A slab's gap and edges are those of the whole thin slab at its k-points, surface states and underside included, so they aren't the material's own. Those points omit Γ, so they can overstate even the slab's gap, and serve only to compare states. The dipole is the whole cell's, and is positive where its positive end is on top.", "each": [{"state": "the surface before", "formula": "C₉₆H₄₈", "forms_relaxed_by_dft": 2, "bonded_neighbours_Å": {"C11": "H143 1.09, C6 1.52, C7 1.52, C35 1.53", "H143": "C11 1.09"}, "bader_charges_e": {"C11": 0.04, "H143": -0.04}, "gap_eV": {"r²SCAN+rVV10": 3.34, "HSE06-D3(BJ)": 3.82}, "band_edges_from_the_vacuum_eV": {"r²SCAN+rVV10": {"highest_filled": -4.0, "lowest_empty": -0.66}, "HSE06-D3(BJ)": {"highest_filled": -4.49, "lowest_empty": -0.67}}, "dipole_e_Å": -0.02, "positions_Å": "C6 3.77 2.69 10.62; C7 6.29 2.69 10.62; C11 5.03 3.54 10.62; C35 5.03 4.45 9.39; H143 5.03 4.14 11.53"}, {"state": "the surface after", "formula": "C₉₆H₄₇", "forms_relaxed_by_dft": 2, "bonded_neighbours_Å": {"C11": "C6 1.49, C7 1.49, C35 1.49"}, "bader_charges_e": {"C11": -0.08}, "moments_muB": {"cell": 1.0, "C11": 0.58}, "gap_eV": {"r²SCAN+rVV10": 2.33, "HSE06-D3(BJ)": 3.05}, "band_edges_from_the_vacuum_eV": {"r²SCAN+rVV10": {"highest_filled": -3.56, "lowest_empty": -1.23}, "HSE06-D3(BJ)": {"highest_filled": -4.0, "lowest_empty": -0.95}}, "dipole_e_Å": -0.08, "positions_Å": "C6 3.78 2.71 10.63; C7 6.28 2.71 10.63; C11 5.03 3.51 10.53; C35 5.03 4.46 9.38"}, {"state": "H in the gas", "formula": "H", "bonded_neighbours_Å": {"H1": "none"}, "bader_charges_e": {"H1": 0.0}, "moments_muB": {"molecule": 1.0, "H1": 1.0}}]}, "run_times": ["relaxations with the learned potential PET-MAD and D3(BJ), 2 runs (143 to 144 atoms): 35 to 50 s each on 8 vCPUs (AMD EPYC, Intel Xeon).", "r²SCAN+rVV10 relaxation in our DFT code, with the learned potential PET-MAD choosing the steps, 4 runs (143 to 144 atoms): 35 to 344 s each on 16 vCPUs (AMD EPYC, Intel Xeon).", "r²SCAN+rVV10 single point in our DFT code, with a search for lower electronic states, 4 runs (143 to 144 atoms): 69 to 218 s each on 16 vCPUs (AMD EPYC, Intel Xeon).", "rev-vdW-DF2 single point in our DFT code, with a search for lower electronic states, 2 runs (143 to 144 atoms): 53 to 67 s each on 16 vCPUs (AMD EPYC, Intel Xeon).", "RPBE single point in our DFT code, with a search for lower electronic states, 2 runs (143 to 144 atoms): 54 to 248 s each on 16 vCPUs (Intel Xeon).", "HSE06-D3(BJ) single point in our DFT code, with a search for lower electronic states, 2 runs (143 to 144 atoms): 16 to 19 s each on one H100.", "ωB97M-V single point in our DFT code, with a search for lower electronic states, 2 runs (143 to 144 atoms): 27 s each on one H100.", "r²SCAN+rVV10 relaxation of a molecule in our DFT code, with the learned potential PET-MAD choosing the steps (1 atoms): 35 s on 8 vCPUs (AMD EPYC).", "r²SCAN+rVV10 single point of a molecule in our DFT code, with a search for lower electronic states (1 atoms): 34 s on 8 vCPUs (AMD EPYC).", "rev-vdW-DF2 single point of a molecule in our DFT code, with a search for lower electronic states (1 atoms): 10 s on 8 vCPUs (AMD EPYC).", "RPBE single point of a molecule in our DFT code, with a search for lower electronic states (1 atoms): 7 s on 8 vCPUs (AMD EPYC).", "HSE06-D3(BJ) single point of a molecule in our DFT code, with a search for lower electronic states (1 atoms): 8 s on 8 vCPUs (AMD EPYC).", "ωB97M-V single point of a molecule in our DFT code, with a search for lower electronic states (1 atoms): 18 s on 8 vCPUs (AMD EPYC)."]}